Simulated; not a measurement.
{"formula": "TaNi2Au", "space_group": "I-4m2", "property": "magnetic ground state among collinear orders", "method": {"name": "r²SCAN", "program": "dft", "known_error": "On metals of V to Ni other than oxides and halides in our tests, it told rightly whether a magnet has a net moment or is an antiferromagnet in 82 of 96, made strong magnets' net moments 14% too large on average, and gave moments to 13 of 22 that have no magnetic order. Its competing phases and elements may have used any of our builds. Put on one zero, their energies agreed within 0.13 meV per atom in nine of ten, but about one magnetic run in fifty ended in another state."}, "notes": ["The moments are spins alone, and a site's is that within a sphere whose radius is about 0.4 of its atom's shortest bond.", "A label such as Ni2 counts that element's sites, in the structure's order.", "The values with spin–orbit coupling rest on a further run, with no atom moved and the spins started along c. All the others leave it out.", "The polarisation is averaged over about 0.1 eV.", "Moments that are too large can reverse the polarisation's sign, as they do in iron.", "In our tests r²SCAN made most magnetic metals' net moments too large, a few by over half. A weak moment can be several times too large, and even a large one may not be real."], "caution": "Some of these results are doubtful; see the notes after them.", "values": {"magnetic_order": "ferromagnetic", "kind_of_order_is_decided_in_this_method": false, "net_moment_μB_per_formula_unit": 0.27, "magnetisation_T": 0.056, "site_moments_μB": {"Ta": 0.1, "Ni2": 0.11}, "spin_polarisation_at_fermi_level_percent": 31, "with_spin_orbit": {"net_spin_moment_μB_per_formula_unit": 0.21}, "without_it_on_the_same_k_points": {"net_spin_moment_μB_per_formula_unit": 0.27}, "list_of_orders": [{"order": "parallel spins", "energy_meV_per_magnetic_atom": -1.4}, {"order": "no moments", "energy_meV_per_magnetic_atom": 0}]}, "structure": {"cell": {"a": 3.694, "c": 8.052}, "sites": [["Ta", "2a", 0, 0, 0], ["Ni", "2b", 0, 0, 0.5], ["Ni", "2c", 0, 0.5, 0.25], ["Au", "2d", 0, 0.5, 0.75]], "relaxed_in": "r²SCAN", "starting_structure": "a calculated one from the Alexandria database"}, "ground_state": {"method": "r²SCAN", "program": "dft", "energy_above_hull_meV_per_atom": 95}, "notes_on_the_results": {"notes": ["By their coarse meshes of k-points, the list's energies can be several meV off.", "The magnetic order is undecided, since the lowest states are too close to rank with confidence. The values are for one of them. DFT often gives a metal weak moments that the real one lacks, so this one's may not be real.", "This is the lowest state found from six collinear starts. The list's distances and energies, per magnetic atom, are from rougher runs with fewer k-points, on the structure relaxed from parallel spins. With the two compared states relaxed and with the full k-points, the best other state lies 1.1 meV per magnetic atom higher. The atoms that count as magnetic here are all of the Ta and half of the Ni."]}}